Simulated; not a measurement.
{"property": "adsorption energy", "adsorbate": "iPrOH", "adsorbate_name": "isopropanol", "adsorbate_formula": "C3H8O", "surface": "bare CoSi₂(111), ending in a Si–Co–Si trilayer", "series": ["Adsorption of water and the alcohols, ROH, on bare CoSi₂(111), ending in a Si–Co–Si trilayer, changing the group R", "Adsorption of iPrOH on bare silicides and aluminides, changing the compound"], "definition": "The energy of the slab with one adsorbate, less those of the relaxed clean slab and the free adsorbate, so that a negative one means binding. It has no zero-point, thermal or spin–orbit term.", "method": "Plane-wave PAW DFT, with a dipole correction and Gaussian smearing of 0.2 eV, extrapolated to none. r²SCAN+rVV10 relaxed the slabs at a cutoff of 570 eV with a shifted 3×3 mesh. rev-vdW-DF2 and vdW-DF2 each relaxed the lowest structure and its references again, with no search of its own (so a looser form may be lower in it) and with the slab scaled to its own lattice, at 510 eV (570 for vdW-DF2). The free adsorbate is in a box, at Γ with 0.01 eV of smearing, relaxed from a conformer that the learned potential OrbMol chose. The DFT code's cutoffs are the middle of a smooth edge, and its single points have its search for lower electronic states. The slab's runs have no spin.", "slab": "The slab was cut from the bulk crystal, with 3 Si–Co–Si trilayers. The lowest is held at the bulk's places. Its cell has 54 Si and 27 Co, and one adsorbate on one side, which is 0.91 per nm².", "search": "The learned potential PET-MAD with D3 and another learned potential proposed poses from 240 starts and 48 further moves. DFT took a few steps in 10 trials, and went on to relax 5. The search was for the whole molecule, and didn't look for its reactions, whose products may lie much lower. Starts were put in contact, so a barrier may lie between the gas and a structure here.", "known_errors": "This sort of face wasn't checked against measurements. On others r²SCAN+rVV10 mostly bound small adsorbates too strongly, with mean errors of 23% for atoms, radicals and CO on bare metals, 31% for other molecules there and 41% on bare conducting compounds. Against the RPA on its own structures, on Cu, Ru, Mo and TiN, r²SCAN+rVV10 bound molecules more strongly by 0.42 eV on average (44%, in 38 cases), and atoms and radicals by 0.45 eV (12%, in 17). rev-vdW-DF2 did so by 21% and 13%. In 70 random cases, two searches that were at least as thorough as this one differed by over 0.05 eV in five (by up to 1.2 eV, or about 50%), and in a sixth only one of them found a minimum with the molecule whole. So a lower structure is missed in a few per cent or more. In 25 cases, 1.3 to 2 times the area moved the energy by 0.02 eV on average (1%), and 0.19 at most. On ten metallic faces two more held layers moved CO's and O's energies by 0.06 eV on average (2%), and by 0.13 at most.", "adsorption_energy_eV": {"r²SCAN+rVV10": -0.98, "rev-vdW-DF2": -0.78, "vdW-DF2": -0.42}, "agreement": "The 3 functionals agree on the sign. They span 0.56 eV, or 57% of r²SCAN+rVV10's value.", "log10_of_the_desorption_rate_per_s": {"about": "Only an estimate, which takes the binding energy for the barrier. Its prefactor of 1e16 per second is assumed, and could be off by two or three powers of ten. Each 0.1 eV of error in the energy is about another, and r²SCAN+rVV10 mostly binds too strongly, so the true rate is probably higher, and may lie outside the range. A reaction may come first.", "150 °C": {"r²SCAN+rVV10": 4, "range_over_the_functionals": [4, 11]}, "300 °C": {"r²SCAN+rVV10": 7, "range_over_the_functionals": [7, 12]}}, "in_r²SCAN+rVV10": {"geometry": {"about": "A bond here is a distance within 0.4 Å of the sum of two covalent radii, or 0.3 Å with H.", "binding": "Its O is bonded to 1 Si of the surface.", "bonds_to_the_surface": {"adsorbate O (which had bonds to 1 C and 1 H) to surface Si": {"ang": [1.86], "bond_index_ICOBI": [0.44]}}, "height_of_its_lowest_O_over_the_outermost_Si_ang": 1.76, "its_most_changed_bonds_free_and_adsorbed_ang": {"C–O": [[1.432, 1.502]], "C–C": [[1.519, 1.505], [1.513, 1.505]], "O–H": [[0.961, 0.973]]}, "angles_free_and_adsorbed_deg": {"at its bonded O": [[108.0], [113.5]]}, "largest_move_in_the_slab_but_for_H_ang": {"Si": 0.12}, "shortest_distance_to_its_periodic_images_ang": 6.99}, "parts_of_the_energy_eV": {"straining_the_slab": 0.06, "straining_the_adsorbate": 0.15, "joining_the_two_in_those_shapes": -1.19}, "rVV10's_term_within_the_whole_eV": -0.32, "bader_charges_e": {"net_on_the_adsorbate's_atoms": -0.06, "at_its_closest_bonds_before_and_after": {"adsorbate O (which had bonds to 1 C and 1 H)": [-1.11, -1.28], "surface Si": [0.41, 0.86]}}, "dipole_of_the_free_adsorbate_debye": 1.6, "work_function_clean_and_covered_eV": [5.33, 4.02], "other_relaxed_structures": [{"binding": "Its O is bonded to 1 Si of the surface.", "closest_bonds": ["adsorbate O (which had bonds to 1 C and 1 H) to surface Si, 1.90 Å"], "energy_from_the_same_zero_eV": -0.95}], "structure": {"about": "In Å, from the slab's nearest atom, with z along the outward normal.", "cell_ang": [[11.259, 0.0, 0.0], [-5.629, 9.75, 0.0], [0.0, 0.0, 29.0]], "adsorbate": ["C 0.25 -1.43 3.69", "C 0.87 -0.37 2.82", "C 1.38 0.85 3.55", "O -0.19 0.08 1.85", "H -0.55 -1.02 4.31", "H -0.15 -2.24 3.08", "H 1.02 -1.84 4.35", "H 1.63 -0.79 2.17", "H 1.79 1.58 2.84", "H 0.60 1.31 4.15", "H 2.19 0.55 4.22", "H -0.65 0.89 2.13"], "nearest_atoms_of_the_slab": ["Si 0.00 0.00 0.00", "Co -1.87 1.09 -0.65", "Si 3.77 0.01 0.09", "Si 1.90 3.24 0.09", "Si 1.88 -3.25 0.10", "Si -1.87 3.24 0.10", "Co 0.03 -2.17 -0.63", "Co 1.90 1.08 -0.64", "Si 1.93 -1.10 -1.33", "Si -1.84 -3.25 0.09", "Co 3.78 -2.17 -0.51", "Si 0.02 2.19 -1.33", "Si -1.87 -1.09 -1.33", "Si -3.73 0.01 0.09"]}}, "as_the_other_functionals_relaxed_it": {"rev-vdW-DF2": {"lattice_longer_by_percent": 0.8, "bond_from_its_O_to_Si_ang": 1.91}, "vdW-DF2": {"lattice_longer_by_percent": 3.1, "bond_from_its_O_to_Si_ang": 2.04}}, "orbital_levels_from_the_vacuum_eV": {"about": "An empty level within 1.2 eV of the vacuum is left out.", "r²SCAN+rVV10": {"free_adsorbate": {"highest_filled": -6.49}}}, "runs_below": "They are those on the slab with its adsorbate, and any that ran out of memory. The references' had like inputs, and are left out with their warnings. The first steps were stopped after six on purpose, which the DFT code can call a failure.", "run_times": ["relaxations with a learned potential, and not DFT (93 atoms): 40 s on one shared H100.", "search for poses with the learned potential PET-MAD-S 1.6.0 and D3 (93 atoms): 1,067 s on 16 vCPUs (Intel Xeon).", "r²SCAN+rVV10 first steps from several poses in the DFT code, 3 runs (93 atoms): 1,144 to 4,203 s each on 8 vCPUs (Intel Xeon).", "r²SCAN+rVV10 relaxation, 5 runs (93 atoms): 168 to 1,184 s each on 8 vCPUs (AMD EPYC).", "r²SCAN+rVV10 single point, 2 runs (93 atoms): 482 to 909 s each on 8 vCPUs (AMD EPYC, Intel Xeon).", "rev-vdW-DF2 relaxation (93 atoms): 1,403 s on 8 vCPUs (Intel Xeon).", "rev-vdW-DF2 single point (93 atoms): 75 s on 8 vCPUs (AMD EPYC).", "vdW-DF2 relaxation (93 atoms): 1,560 s on 8 vCPUs (AMD EPYC).", "vdW-DF2 single point (93 atoms): 104 s on 8 vCPUs (AMD EPYC)."]}